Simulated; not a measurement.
{"formula": "Al2CO", "space_group": "R-3m", "property": "relaxed structure and formation energy", "method": {"name": "r²SCAN", "program": "dft", "known_error": "On compounds other than oxides and halides in our tests, it missed measured formation enthalpies by 0.06 eV per atom and volumes by 1.6% on average. Its competing phases and elements may have used any of our builds. Put on one zero, their energies agreed within 0.13 meV per atom in nine of ten, but about one magnetic run in fifty ended in another state."}, "notes": ["A learned potential took the relaxation's first steps, and DFT finished it. No distortion of lower symmetry was looked for, except any that an order of spins or orbitals brings, so the crystal may be unstable against one.", "The hull is built from a list of measured and predicted phases of these elements, in the same method. Most of those were relaxed by a learned potential and then loosely by DFT, which in a few left the potential's cell as it was.", "A label such as Al1 counts that element's sites, in the structure's order.", "The formation energy is relative to fcc Al, graphite and O₂ molecules.", "The gap in r²SCAN is typically 20 to 30% too narrow, by our tests."], "values": {"formation_energy_eV_per_atom": -1.423, "energy_above_hull_meV_per_atom": 85, "cohesive_energy_eV_per_atom": 5.83, "band_gap_eV": 1.21, "gap_is_direct": true, "least_direct_gap_eV": 1.21, "density_g_per_cm3": 3.44, "volume_Å3_per_atom": 9.9, "magnetic_order": "none", "dimensions_of_bonding": 3, "is_polar": false, "nearest_neighbours_Å": {"Al–O": 1.89, "Al–C": 1.93}, "neighbours": {"Al1": "6 O at 1.99 Å [AlO₆ octahedron, angles 80 to 100°]", "Al2": "6 C at 2.19 Å [AlC₆ octahedron]", "Al3": "1 O at 1.89 Å and 3 C at 1.93 Å [AlOC₃ tetrahedron, angles 105 to 114°]", "C": "6 Al (3 at 1.93 and 3 at 2.19 Å)", "O": "4 Al (1 at 1.89 and 3 at 1.99 Å)"}, "shortest_distances_of_other_pairs_Å": {"Al–Al": 2.72}, "lowest_mixture_of_other_formulas": [{"formula": "Al4CO4", "space_group": "Cmc2_1", "share_of_atoms": 0.562, "formation_energy_eV_per_atom": -2.51, "structure_is_from": "the Materials Project"}, {"formula": "Al4C3", "space_group": "R-3m", "share_of_atoms": 0.438, "formation_energy_eV_per_atom": -0.22, "structure_is_from": "the Materials Project"}], "energy_above_that_mixture_meV_per_atom": 85}, "measured": ["Measured on Al2CO (wurtzite, P63mc): density 3.09 g/cm³ (X-ray density).", "Measured on Al2CO (wurtzite type, P63mc): density 3.09 g/cm³ (X-ray density, x-ray diffraction)."], "structure": {"cell": {"a": 3.063, "c": 29.256}, "sites": [["Al", "3a", 0, 0, 0], ["Al", "3b", 0, 0, 0.5], ["Al", "6c", 0, 0, 0.2374], ["C", "6c", 0, 0, 0.1225], ["O", "6c", 0, 0, 0.3019]], "relaxed_in": "r²SCAN", "before_relaxation": {"source": "a calculated one from the Alexandria database", "space_group": "R-3m", "cell": {"a": 3.085, "c": 29.498}, "sites": [["Al", "3a", 0, 0, 0], ["Al", "3b", 0, 0, 0.5], ["Al", "6c", 0, 0, 0.2372], ["C", "6c", 0, 0, 0.1227], ["O", "6c", 0, 0, 0.3018]]}}, "notes_on_the_results": {"notes": ["Through its 6 O, Al1 shares edges with 6 Al, and corners with 6 Al (Al–O–Al 117°). Through its 6 C, Al2 shares edges with 12 Al, and corners with 6 Al (Al–C–Al 168°). Through its 3 C and 1 O, Al3 shares edges with 3 Al, and corners with 12 Al (Al–C/O–Al 105 to 168°).", "Another structure of this formula, one from the Materials Project in space group Pna2_1, lies 4 meV per atom below the crystal, which counts as a tie, and its volume is about 12% larger.", "No moments survive from a start with parallel spins.", "The band gap is direct, at Γ."]}, "run_times": {"relaxation_and_ground_state": ["The learned potential PET-MAD, first guess at the structure, which DFT may not use (8 atoms): 11 s on 4 vCPUs (Intel Xeon).", "r²SCAN single point, 2 runs (8 atoms): 4 s (432 k-points) and 5 s (128 k-points, spin-polarised) on 4 vCPUs (AMD EPYC).", "r²SCAN relaxation (8 atoms, 128 k-points, 6 steps): 6 s on 4 vCPUs (AMD EPYC).", "r²SCAN single point with band energies, 2 runs (8 atoms, 128 k-points): 3 s (bands at 3 k-points) and 5 s (bands at 88 k-points) on 4 vCPUs (AMD EPYC).", "Together these used 2.3 vCPU-minutes."]}}